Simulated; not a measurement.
{"formula": "RbCuAm2S4", "space_group": "Cmcm", "property": "Bader charges", "method": {"name": "r²SCAN, with Bader's analysis of the density", "program": "our DFT code", "known_error": "In our tests on over 100 crystals, our DFT code's and VASP's mean charges of an element differed by 0.01 e in the median, and by about 0.3 e at most, in perchlorates, where our DFT code's match a calculation with all the electrons."}, "notes": ["Sites are numbered by element in the order of the structure's list, and are given only where an element's atoms differ by 0.05 e or more.", "A Bader charge is not an oxidation state: in a salt it's usually smaller, and in an alloy it also counts how the atoms share the space.", "Our own script averages the atoms' charges, and gives any maximum of the density on a bond between two like atoms of a non-metal or metalloid to those atoms.", "Electrons between the atoms, as in an electride, count as an atom's unless the density has a maximum there.", "The values leave out spin–orbit coupling.", "The remaining notes are on the crystal's structure and ground state.", "Nearly all the compounds of Am from which the hull is built are copies of like elements' compounds, so a missing competing phase is likelier than usual.", "A partly filled 5f shell has several states in r²SCAN, and a calculation can end in one that is up to 0.1 eV per atom above the lowest, with another gap and another ranking of the magnetic orders. In our tests against measurement, r²SCAN bound trivalent americium too weakly, by about 0.8 eV for each Am atom, and tetravalent by 0.4. So it can make americium divalent where it really isn't.", "The ground state's moments on americium are the spins alone, without the orbital moments that spin–orbit coupling brings. In trivalent americium, the usual kind, the orbital moment cancels the spin, so americium may really have no moment.", "r²SCAN puts the filled 5f levels of americium too high and the empty ones too low, which can close a gap, and then makes its magnetic order unreliable.", "r²SCAN can give a metal moments that are too large, or that the real one lacks, and can choose the wrong order."], "caution": "The crystal's structure or ground state is in some doubt; see the notes after the results.", "values": {"mean_charges_e": {"Rb": 0.82, "Cu": 0.51, "Am": 1.68, "S": -1.17}, "charges_of_unlike_sites_e": {"S1": -1.29, "S2": -1.1, "S3": -1.16}, "mean_basin_volumes_Å3": {"Rb": 26.3, "Cu": 13.4, "Am": 20.4, "S": 28.8}}, "structure": {"cell": {"a": 4.049, "b": 13.946, "c": 13.879}, "sites": [["Rb", "4c", 0, 0.1036, 0.25], ["Cu", "4c", 0, 0.8323, 0.25], ["Am", "8f", 0, 0.3659, 0.0582], ["S", "4a", 0, 0, 0], ["S", "4c", 0, 0.4184, 0.25], ["S", "8f", 0, 0.2592, 0.6118]], "relaxed_in": "r²SCAN", "starting_structure": "a guess, made by putting other elements into another crystal's structure, with its cell estimated from like compounds, by learned potentials and a fit to DFT's volumes"}, "ground_state": {"method": "r²SCAN", "program": "our DFT code", "energy_above_hull_meV_per_atom": 0, "magnetic_order": "ferromagnetic"}, "notes_on_the_results": {"notes": ["The remaining notes are on the crystal's structure and ground state.", "Spin–orbit coupling takes the ground state's density of states at the Fermi level from 0.61 to 0.81 per eV per atom. So large a change may come from a sharp peak, and is then unreliable."]}, "run_times": {"this_property": ["Our DFT code, r²SCAN single point with Bader charges (16 atoms, 240 k-points, spin-polarised): 2.4 min on 16 vCPUs (Intel Xeon)."]}}